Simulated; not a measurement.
{"step": "Ni(dmap)2* → Ni(dmap)* + dmap*", "covered_by": "C2H5*, 8 in the cell, or 4.9 a nm²", "abbreviations": {"dmap": "1-dimethylamino-2-propoxide, C5H12NO"}, "face": "NiAl(110)", "about": "Part of a network of reactions for the thermal atomic layer deposition of NiAl on itself. The slab was cut from the crystal at rev-vdW-DF2's lattice (a = 2.881 Å), and is 6.2 Å thick, with its lowest 50% of atoms held and Al and Ni outermost. In rev-vdW-DF2 it had the lowest surface energy of 8 endings of 5 low-index faces that aren't polar, each in its smallest cell, at chemical potentials midway between those of the film's equilibria with its two neighbouring solids. In rev-vdW-DF2's tests of this slab with Cl, CO and an adatom, a finer k-mesh than the energies' moved an energy of adsorption by up to 0.02 eV (1.2%), a wider cell (where the site was the same) by 0.01 eV (1.1%), and more held layers by 0.04 eV (2.9%), where the percentages are of those energies' mean size.", "method": "Plane-wave PAW DFT in our DFT code. rev-vdW-DF2 made the structures and vibrations, from starts that learned potentials proposed, and r²SCAN+rVV10, optB88-vdW and RPBE are single points on those structures. optB88-vdW is close kin to rev-vdW-DF2, so their agreement shows little. RPBE has no dispersion, so it binds large fragments too weakly, to the slab and to each other. A star marks what is adsorbed. Energies are electronic, with no zero-point energy unless they say so. PET-MAD ran with D3 dispersion. The slab is Al56Ni56, with its lowest 56 atoms held, in a cell of 1.64 nm² by 27.5 Å, with a dipole correction. Its k-mesh is 2×2 shifted for structures and 3×3 for energies, which are extrapolated from a Gaussian smearing of 0.2 eV. Each energy had a search for lower electronic states. rev-vdW-DF2's also tested for a magnet, and the other methods have spin only where it found one. In a bond or a structure the slab's atoms are marked (s) and the layer's (l), and z is from the slab's highest atom under the layer alone. Atoms count as bonded within 1.22 times the sum of their covalent radii plus 0.1 Å, and hollows of different stacking aren't told apart. Wavenumbers are with the slab held still, so by the reduced mass the stretch of a bond to one of its atoms is too low, by up to about half where that atom is much the lighter. The layer is held still too, so the stretch of a heavy atom's bond to one of its light atoms can be several times too low. The layer's copies are spectators, and whatever the equation names is added to them. Every structure has that same count, which stay whole on the slab but are arranged anew, and its energy is taken against the layer alone, as its own search arranged it, which needn't be the lowest way. What is added can squeeze the spectators into the rest of a small cell, which can cost more than on a wide face at this coverage. Only a metal atom that is added, bare or in a complex, may bond to spectators, and not if one of its ligands is their like. Any other bond to one counts as another species, and so as another step. Whether such a layer would form, or last at a process's temperature, isn't tested here. Each reactant and product is at its lowest found, in a cell of its own with the whole layer. But Ni(dmap)2* was sought by landing the free molecule, so a lower form may lie behind a barrier. A path may pass through such a form, and the values still count from the given one.", "the_layer_alone_in_rev-vdW-DF2": {"copies_by_their_bonds": {"C to 1 Al": 5, "C to 1 Al and 1 Ni": 2, "C to 1 Ni": 1}}, "search": "The learned potential PET-MAD began 32 scans, tried tops in 128 further arrangements of the spectators, and refined the lowest. A further search put DFT's top on the clean face among the spectators. DFT tried only the lowest few paths, and a lower one may exist. Moves between sites, of the spectators too, are taken to be faster than the step.", "known_errors": ["Against 15 barriers of small molecules on Ru, Rh, Ir and NiAl, derived from measurements (three are those of functionals that match molecular beams, one of them RPBE), the mean absolute error was 0.41 eV (46% of the mean size) in rev-vdW-DF2, 0.50 (55%) in r²SCAN+rVV10, 0.35 (39%) in optB88-vdW and 0.16 (18%) in RPBE. On average rev-vdW-DF2 put the 7 from the gas 0.56 eV (77%) too low, the 5 splittings on the surface 0.29 eV (31%) too low and the 3 recombinations 0.28 eV (22%) too high. In rev-vdW-DF2, 29 differences between them of over 0.2 eV (0.87 on average) were 58% off, and 86% had the right sign. So rev-vdW-DF2 missed our pass mark (0.2 eV and 25%, with differences under 50% off and 85% right in sign). RPBE met it. Trends between faces are barely tested. No measured case had a halogen, a precursor or a large ligand, or was on Mo or a silicide.", "In all 26 whole reactions that were checked against tabulated enthalpies (of metal halides, carbonyls and RuO₄), all four methods put the way from the gaseous precursor to the film too far uphill, by a mean 1.6 to 1.9 eV a molecule (47% to 57% of the mean size). Their spread doesn't show this error, and how it's shared among the steps is unknown.", "That check is of clean faces. Among spectators only two values were checked, water's binding among O on Ru and CO's barrier to burning among O on Rh (with 0.44 of a layer, against the measured 0.5), and the mean absolute error was 0.18 eV (20% of the mean size) in rev-vdW-DF2, 0.33 (37%) in r²SCAN+rVV10, 0.18 (21%) in optB88-vdW and 0.27 (30%) in RPBE. These are too few for a pass.", "A lower arrangement may exist. A fragment that is no step's reactant has seldom had such a start.", "Of 161 random states and tops on covered faces, a search twice as long from another seed found one lower by over 0.1 eV for 29 (18%), by 1.12 eV at most, and only a higher one for 25. It found one for 1 of the 2 that had none.", "In 14 random cases with no spin in the narrower cells, VASP's r²SCAN+rVV10 gave the saddles' heights over their two ends within 0.008 eV of this program's on average (1.0% of their mean size), and 0.04 eV at worst."], "outcome": "The top is a saddle that was converged on DFT's forces, with a negative curvature along its mode. DFT relaxations from its two sides gave the structures before and after it. Those could stop at 0.05 eV/Å, so either may be a shelf and no true minimum. The saddle's mode hardly changes the reacting Ni–O distance, so it's mainly another motion, such as a turn, a slide or an approach to the slab.", "top_above_the_reactants_eV": {"covered": {"rev-vdW-DF2": 1.08, "r²SCAN+rVV10": 0.68, "optB88-vdW": 0.89, "RPBE": 2.42, "range": "1.74 eV, 137% of their mean size (0.40 eV without RPBE)"}, "clean": {"r²SCAN+rVV10": 1.1, "optB88-vdW": 0.79, "RPBE": 0.78}}, "top_above_the_free_molecule_eV": {"covered": {"rev-vdW-DF2": 0.28, "r²SCAN+rVV10": -0.14, "optB88-vdW": -0.22, "RPBE": 2.73, "range": "2.95 eV, 350% of their mean size (0.50 eV without RPBE)", "signs": "differ"}, "clean": {"r²SCAN+rVV10": -1.4, "optB88-vdW": -1.55, "RPBE": 0.49}}, "rise_of_the_top_from_the_clean_face_eV": {"r²SCAN+rVV10": 1.25, "optB88-vdW": 1.33, "RPBE": 2.25, "signs": "agree"}, "rates": {"about": "By transition-state theory, at kT/h over the highest in free energy of the top and the two sides, with no tunnelling, diffusion or count of equivalent paths. Where two fragments meet, a constant is per site, and is to be multiplied by both coverages. The adsorbate's atoms vibrate harmonically on a rigid slab, with imaginary modes and those under 50 cm⁻¹ raised to that, which understates the entropy of what is loosely bound. They leave out the layer's own vibrations and the entropy of its arrangements. The products apart have no energy here, so no rise to them is counted.", "°C": [200, 300, 400], "forward": {"rev-vdW-DF2_zero_point_change_to_the_top_eV": -0.05, "rev-vdW-DF2_prefactor_over_the_top_at_300_°C_per_s": "2.3e+12", "log10_rate_constant_per_s": {"rev-vdW-DF2": [1.4, 3.3, 4.7], "r²SCAN+rVV10": [5.7, 6.9, 7.7], "optB88-vdW": [3.4, 5.0, 6.2], "RPBE": [-12.9, -8.5, -5.3], "range": [18.6, 15.4, 13.0], "range_without_RPBE": [4.3, 3.6, 3.0]}}, "from_the_gas": {"about": "Of an ideal gas that is trapped at every collision, and then either leaves or takes this step, on 15 sites a nm². It assumes a free way to where the path begins, which may be a ready hole in the layer, so the real chance may be orders of magnitude lower.", "collisions_per_site_and_s_at_10_Pa": [5000.0, 4500.0, 4200.0], "log10_chance_per_collision_if_the_way_in_is_free": {"rev-vdW-DF2": [-8.8, -8.1, -7.6], "r²SCAN+rVV10": [-4.3, -4.4, -4.4], "optB88-vdW": [-3.4, -3.7, -3.8], "RPBE": [-34.9, -29.7, -25.9], "range": [31.5, 26.0, 22.1], "range_without_RPBE": [5.4, 4.4, 3.8]}}}, "in_rev-vdW-DF2": {"apart": {"Ni(dmap)2*": "it lies clear of the slab"}, "along_the_path": {"before": {"eV_against_the_top_on_the_structures_mesh": -0.14, "parting_Ni1–O8_Å": 2.0, "bonded": "O to 1 Al"}, "top": {"eV_against_the_top_on_the_structures_mesh": 0.0, "parting_Ni1–O8_Å": 1.93, "bonded": "O to 1 Al"}, "after": {"eV_against_the_top_on_the_structures_mesh": -0.77, "parting_Ni1–O8_Å": 2.93, "bonded": "Ni to 2 Al and 2 Ni; O to 1 Al"}}, "at_the_top": {"bonds_to_the_slab_Å": {"O8–Al(s)": [1.86]}, "own_bonds_Å": {"C2–C6": 1.52, "Ni1–O8": 1.93, "C6–O8": 1.45, "C6–C9": 1.53, "C9–N12": 1.47, "N12–C13": 1.46, "N12–C17": 1.46, "C21–C25": 1.53, "Ni1–O27": 1.86, "C25–O27": 1.4, "C25–C28": 1.53, "Ni1–N31": 2.11, "C28–N31": 1.48, "N31–C32": 1.47, "N31–C36": 1.47}, "bader_charge_e": -0.43, "bader_charges_e": {"Ni1": 0.84, "C2": 0.01, "C6": 0.46, "O8": -1.28, "C9": 0.32, "N12": -0.95, "C13": 0.33, "C17": 0.33, "C21": 0.02, "C25": 0.58, "O27": -1.05, "C28": 0.29, "N31": -0.94, "C32": 0.31, "C36": 0.29}, "work_function_eV": {"the_layer_alone": 4.01, "with_it": 3.44}, "moment_of_the_cell_μB": 1.57, "wavenumbers_cm-1": "88i 46 53 67 72 75 83 89 110 114 127 132 143 169 180 202 211 221 231 251 261 264 278 296 319 336 351 359 382 410 423 430 452 458 488 505 520 583 669 783 826 839 849 890 902 919 923 989 994 1012 1020 1033 1062 1063 1067 1079 1084 1120 1123 1141 1155 1170 1177 1232 1241 1248 1278 1290 1305 1314 1320 1335 1339 1347 1361 1383 1389 1405 1407 1417 1421 1424 1427 1430 1431 1434 1437 1441 1444 1449 1452 1453 1463 2790 2829 2835 2843 2863 2866 2872 2886 2933 2942 2970 2971 2974 2980 2991 2999 3002 3015 3018 3049 3052 3056 3060 3075", "to_the_nearest_spectators_Å": ["H39–H(l) 2.05", "H4–H(l) 2.20", "H10–H(l) 2.21"]}}, "notes": ["Ni(dmap)2* is bound differently on the clean face (O to 1 Al (×2)), so the two faces' values are of unlike states.", "On the clean face, the reactants are still whole on both sides of the saddle, so it only changes how they're bound. ", "The two faces' tops are bound in unlike ways, so their difference includes a change of path.", "In RPBE the reactant lies above the free molecule at this structure, so barriers and rates from that state mean little there."], "doubts": ["The barrier to getting through the layer from the gas has no estimate here, and may be what limits this step."], "run_times": ["a search for a fragment's layers with the learned potential PET-MAD (238 atoms): 16,288 s on 16 vCPUs (Intel Xeon).", "anneals by molecular dynamics, and relaxations with a learned potential, and not DFT (168 atoms): 111 s on one shared H100.", "relaxations with a learned potential, and not DFT (168 atoms): 2 s on one shared H100.", "rev-vdW-DF2 relaxation of a slab in our DFT code, 5 runs (168 atoms): 372 to 676 s each on 16 vCPUs (AMD EPYC, Intel Xeon).", "rev-vdW-DF2 single point on a slab in our DFT code, with a search for lower electronic states, 3 runs (168 atoms): 129 to 836 s each on 16 vCPUs (AMD EPYC, Intel Xeon).", "a search for a fragment's poses with the learned potential PET-MAD (151 atoms): 1,405 s on 16 vCPUs (AMD EPYC).", "a search for a step's saddles with the learned potential PET-MAD, 3 runs (151 to 207 atoms): 2,752 to 8,642 s each on 16 vCPUs (AMD EPYC, Intel Xeon).", "a search for a fragment's poses among spectators with the learned potential PET-MAD (207 atoms): 1,137 s on 16 vCPUs (AMD EPYC).", "rev-vdW-DF2 search for a saddle and its ends in our DFT code, with the learned potential PET-MAD choosing the steps (207 atoms): 7,555 s on 16 vCPUs (Intel Xeon).", "r²SCAN+rVV10 single point on a slab in our DFT code, with a search for lower electronic states (168 atoms): 371 s on 16 vCPUs (AMD EPYC).", "optB88-vdW single point on a slab in our DFT code, with a search for lower electronic states (168 atoms): 185 s on 16 vCPUs (Intel Xeon).", "RPBE single point on a slab in our DFT code, with a search for lower electronic states (168 atoms): 142 s on 16 vCPUs (Intel Xeon).", "rev-vdW-DF2 single point on a slab in our DFT code, with a search for lower electronic states (207 atoms): 672 s on 32 vCPUs (Intel Xeon).", "r²SCAN+rVV10 single point on a slab in our DFT code, with a search for lower electronic states (207 atoms): 490 s on 32 vCPUs (AMD EPYC).", "optB88-vdW single point on a slab in our DFT code, with a search for lower electronic states (207 atoms): 315 s on 32 vCPUs (AMD EPYC).", "RPBE single point on a slab in our DFT code, with a search for lower electronic states (207 atoms): 375 s on 32 vCPUs (Intel Xeon).", "rev-vdW-DF2 force constants of an adsorbate by finite differences in our DFT code, 7 runs (207 atoms): 1,557 to 4,590 s each on 16 vCPUs (AMD EPYC, Intel Xeon)."]}